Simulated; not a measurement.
{"formula": "CsAg5Te3", "space_group": "P4_2/mnm", "property": "the gap in a hybrid made for molecules, with unscreened exchange at long range", "method": {"name": "a long-range corrected hybrid, starting from the crystal as relaxed in r²SCAN+rVV10", "program": "dft", "settings": {"hybrid": "LC-wPBE"}, "run_in": "LC-ωPBE", "as_run": ["The DFT code calculated the crystal as relaxed in r²SCAN+rVV10, with no atom moved, in LC-ωPBE, which has no exact exchange at short range and 100% at long range, on PBE."], "in_general": "CAM-B3LYP (Yanai et al., 2004) and LC-ωPBE (Vydrov and Scuseria, 2006) lack a crystal's screening. Spin–orbit coupling and zero-point motion are left out. Allowing for those, in our tests CAM-B3LYP's gaps were 1 to 3 eV too wide in semiconductors and main-group oxides, and LC-ωPBE's 4 to 5, reaching 5 and 7 with partly filled d shells. CAM-B3LYP was within about 1 eV in alkali halides and alkaline-earth fluorides. The DFT code gives the levels and the moments. Our own scripts find the band edges, taking levels between the k-mesh's points from a like hybrid of shorter range.", "caveats": ["Spin–orbit coupling, which is left out, may narrow this gap. In our tests on 257 tellurides, pooled over methods from PBE and r²SCAN to hybrids and G₀W₀, it took 0.2 eV off the gap in the median, and up to 0.6."]}, "notes": ["The DFT code calculated the crystal as relaxed in r²SCAN+rVV10, with no atom moved, in LC-ωPBE, which has no exact exchange at short range and 100% at long range, on PBE."], "values": {"band_gap_by_LC-ωPBE_in_eV": 4.47}, "structure": {"cell": {"a": 14.619, "c": 4.547}, "sites": [["Cs", "4f", 0.1114, 0.1114, 0], ["Ag", "4g", 0.1802, 0.8198, 0], ["Ag", "8i", 0.0143, 0.3977, 0], ["Ag", "8i", 0.211, 0.415, 0], ["Te", "4f", 0.3998, 0.3998, 0], ["Te", "8i", 0.1765, 0.6146, 0]], "relaxed_in": "r²SCAN+rVV10", "starting_structure": "a measured one from the Crystallography Open Database"}, "notes_on_the_results": {"notes": ["Band gap (LC-ωPBE): 4.47 eV, direct, at Γ. Spin–orbit coupling, which is left out, may narrow this gap. In our tests on 257 tellurides, pooled over methods from PBE and r²SCAN to hybrids and G₀W₀, it took 0.2 eV off the gap in the median, and up to 0.6. r²SCAN+rVV10's own gap is 0.17 eV, and direct."]}, "run_times": {"this_calculation": ["LC-ωPBE single point (36 atoms, 6 k-points): 3.3 min on 32 vCPUs (AMD EPYC).", "The DFT code, double-range-separated hybrid single point with band energies (36 atoms, 6 k-points, bands at 2 k-points): 6.1 min on 32 vCPUs (AMD EPYC).", "Together these used 5.0 vCPU-hours."]}}